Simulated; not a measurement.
{"formula": "CaLa2MoO6", "space_group": "P2_1/c", "property": "band gap and magnetic moments under pressure", "method": {"name": "r²SCAN+U (U = 2.7 eV on Mo), from cells of slightly less and more volume with the shape and atoms relaxed, at 0 K", "program": "dft", "known_error": "In our tests of r²SCAN on nine mostly stiff crystals without moments, the gap's dE/d ln V was on average 1.0 eV from the measured one and its dE/dP 7 meV per GPa, though a soft crystal's error per GPa can be many times that, and those tests say nothing of a magnet's slopes."}, "notes": ["The remaining notes are on the crystal's structure and ground state.", "The gap in r²SCAN+U may be too narrow, but a U on Mo or W can also open a gap in a crystal that is really a metal.", "r²SCAN+U can choose the wrong magnetic order, or give one to a crystal that really has none."], "caution": "Some of these results are doubtful; see the notes after them.", "structure": {"cell": {"a": 5.756, "b": 5.966, "c": 10.032, "beta": 125.34}, "sites": [["Ca", "2a", 0, 0, 0], ["La", "4e", 0.2649, 0.0548, 0.7468], ["Mo", "2d", 0.5, 0, 0.5], ["O", "4e", 0.1531, 0.044, 0.2675], ["O", "4e", 0.2628, 0.6866, 0.0585], ["O", "4e", 0.386, 0.2179, 0.0636]], "relaxed_in": "r²SCAN+U (U = 2.7 eV on Mo)", "starting_structure": "a calculated one from the Alexandria database"}, "values": {"gap_slope_with_pressure_meV_per_GPa": -0.6, "gap_slope_with_log_volume_eV": 0.09, "least_direct_gap_slope_with_log_volume_eV": 0.25, "log_moment_slope_with_log_volume": 0.23, "hydrostatic_bulk_modulus_GPa": 146}, "ground_state": {"method": "r²SCAN+U", "program": "dft", "energy_above_hull_meV_per_atom": 1, "band_gap_eV": 1.68, "magnetic_order": "antiferromagnetic"}, "notes_on_the_results": {"notes": ["With 2% less and more volume (steps of 0.02 in ln V), and the shape and atoms relaxed, in the same magnetic order, the pressure changes by +3.06 and −2.78 GPa, which is a bulk modulus of 146 GPa. Each 1% of volume changes a by 0.29%, b by 0.29% and c by 0.37%, and the angles too.", "The r²SCAN+U gap changes by 0 meV when squeezed and by +4 meV when stretched, so dE/d ln V is 0.09 eV and dE/dP is −0.6 meV per GPa. The two sides differ, so that slope is rough.", "The least direct gap changes by −3 meV when squeezed and by +7 meV when stretched, so its dE/d ln V is 0.25 eV and its dE/dP is −1.7 meV per GPa. The two sides differ, so that slope is rough.", "The integral of the spin density's size, which is 0.21 μB per atom, changes by −0.46% when squeezed and by +0.45% when stretched, so d ln m/d ln V is 0.23.", "A slope of under 1 eV in the volume is within the method's error, so even its sign is unsure."]}, "run_times": {"this_property": ["r²SCAN+U relaxation in a fixed cell, 9 runs (40 atoms, 84 k-points, spin-polarised): from 1.8 min to 5.3 min (both of those: 3 steps) on 16 vCPUs, summing to 30 min.", "r²SCAN+U single point with band energies, 3 runs (40 atoms, 84 k-points, bands at 44 k-points, spin-polarised): 71 s to 1.9 min each on 16 vCPUs (AMD EPYC), summing to 5.0 min.", "Together these used 9.2 vCPU-hours."]}}